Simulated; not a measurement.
{"formula": "ScOsB2", "space_group": "Pnma", "property": "optical response and colour of a metal", "method": {"name": "r²SCAN", "program": "dft", "known_error": "In our tests on 21 metals, its reflectance near 633 nm missed the measured one by 4 percentage points in the median, but by 19 to 28 in copper, TiN and AuAl₂, and in an earlier test by 38 in VN."}, "notes": ["The spectrum is that of independent particles, without local fields or spin–orbit coupling. The free electrons' damping isn't calculated, but taken as 0.1 eV. The transitions between bands are smeared by 0.1 eV, and their lifetimes, which would smooth peaks and dips, are left out.", "A reflectance is a flat surface's at normal incidence, and the colour is that of its mirror reflection in daylight. They and ε are means over polarisations. The film is free-standing and has that mean ε, and the sunlight is AM1.5G. The sphere is far smaller than the wavelength, and a value for a range is a mean over photon energy.", "The lowest plasmon is taken as the first energy at which ε₁ rises through zero with an ε₂ under 2, or under 5 if that zero is sharp. The strongest peak of energy loss can lie far higher. Over 8 eV ε₁ often grazes zero, so the plasmon can be many eV wide, and another zero could have counted. Its energy hasn't been tested against measurement."], "structure": {"cell": {"a": 5.641, "b": 5.181, "c": 6.164}, "sites": [["Sc", "4c", 0.0106, 0.25, 0.1712], ["Os", "4c", 0.1775, 0.25, 0.6796], ["B", "8d", 0.1453, 0.5807, 0.4667]], "relaxed_in": "r²SCAN", "starting_structure": "a calculated one from the Materials Project"}, "values": {"unscreened_plasma_energy_of_free_electrons_eV": 2.09, "least_unscreened_plasma_energy_over_polarisations_eV": 1.94, "polarisation_of_plasmon_and_onset": "along a", "lowest_plasmon_eV": 22.63, "interband_onset_eV": null, "reflectance_percent": {"450 nm": 46, "550 nm": 48, "633 nm": 53, "650 nm": 53}, "permittivity_at_633_nm": {"ε1": 8.6, "ε2": 24}, "interband_ε2": {"0.5 eV": 46, "0.75 eV": 30, "1 eV": 19, "1.25 eV": 17, "1.5 eV": 25, "2 eV": 24, "3 eV": 14, "5 eV": 11}, "colour_CIELAB": {"L*": 76, "a*": 3, "b*": 4, "C*": 4}, "sunlight_absorbed_by_an_opaque_piece_percent": 50, "daylight_through_a_10_nm_film_percent": 24, "width_of_hyperbolic_range_eV": 0.0, "absorption_of_a_small_sphere_in_water_um2_per_um3": {"400 to 700 nm": 12, "700 to 1350 nm": 3.8}, "mean_interband_ε2_from_800_to_2500_nm": 25}, "ground_state": {"method": "r²SCAN", "program": "dft", "energy_above_hull_meV_per_atom": 0, "magnetic_order": "none"}, "notes_on_the_results": {"notes": ["The free electrons' plasma energy is 2.09 eV (2.3 along a, 2.0 along b and 1.9 along c). The plasmon is given for light polarised along a, where the crystal conducts best. That polarisation's ε₁ first rises through zero at 0.40 eV, but with an ε₂ of 41 that is too damped to count as a plasmon. The lowest zero that is sharp, or has little loss, is the plasmon at 22.63 eV.", "Up to 8 eV, the mean ε₂ of the transitions between bands has a local peak of 25 at 1.6 eV. For light polarised along a, the ε₂ of the transitions between bands is already over 1 at 0.3 eV, the lowest energy that is looked at, so no onset is given. A clear window, in which it stays under 1 just above the plasmon, is looked for only where the plasmon lies under 5 eV.", "At 633 nm, depending on the polarisation, it reflects 51% along a, 58% along b and 49% along c, a contrast of 9 points.", "The absorption of a small sphere of it in water has no strong, clear peak between 0.5 and 5 eV, but rises to 41 μm² per μm³ by 5 eV. The sphere's plasmon needs ε₁ near −3.5 and a small ε₂.", "From 5.06 eV to 8 eV, the highest that is looked at, ε₁ is negative for one polarisation and positive for another, and that is the widest of several such stretches. But to count as hyperbolic it has to be larger in size than ε₂ in both, and no such range is 0.05 eV wide. Within that stretch it comes nearest at 6.69 eV, where ε is −1.1 + 6.1i along a, 1.1 + 6.4i along b and 0.25 + 7.5i along c."]}, "run_times": {"this_property": ["r²SCAN single point with independent-particle optics (16 atoms, 336 k-points, 100 empty bands): 37 min on 4 vCPUs (AMD EPYC)."]}}